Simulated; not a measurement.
{"formula": "Cs2HgNbCl6", "space_group": "C2/m", "property": "Bader charges", "method": {"name": "r²SCAN+rVV10, with Bader's analysis of the density", "program": "our DFT code", "known_error": "In our tests on over 100 crystals, our DFT code's and VASP's mean charges of an element differed by 0.01 e in the median, and by about 0.3 e at most, in perchlorates, where our DFT code's match a calculation with all the electrons."}, "notes": ["A Bader charge is not an oxidation state: in a salt it's usually smaller, and in an alloy it also counts how the atoms share the space.", "Our own script averages the atoms' charges, and gives any maximum of the density on a bond between two like atoms of a non-metal or metalloid to those atoms.", "The values leave out spin–orbit coupling.", "The remaining notes are on the crystal's structure and ground state.", "Without a U, the gap in r²SCAN+rVV10 of a compound with moments on an open d shell can be several times too narrow.", "r²SCAN+rVV10 can choose the wrong magnetic order, or give one to a crystal that really has none."], "caution": "The crystal's structure or ground state is in some doubt; see the notes after the results.", "structure": {"cell": {"a": 12.533, "b": 7.063, "c": 17.725, "beta": 106}, "sites": [["Cs", "4i", 0.1337, 0, 0.4105], ["Cs", "4i", 0.2968, 0, 0.9115], ["Hg", "4i", 0.4181, 0, 0.2455], ["Nb", "2a", 0, 0, 0], ["Nb", "2d", 0, 0.5, 0.5], ["Cl", "4i", 0.1932, 0, 0.0789], ["Cl", "4i", 0.368, 0, 0.579], ["Cl", "8j", 0.0444, 0.24, 0.9162], ["Cl", "8j", 0.1099, 0.2598, 0.5837]], "relaxed_in": "r²SCAN+rVV10", "starting_structure": "a calculated one from the Alexandria database"}, "values": {"mean_charges_e": {"Cs": 0.89, "Hg": 0.02, "Nb": 2.2, "Cl": -0.67}, "mean_basin_volumes_Å3": {"Cs": 37.4, "Hg": 45.0, "Nb": 12.0, "Cl": 31.0}}, "ground_state": {"method": "r²SCAN+rVV10", "program": "our DFT code", "energy_above_hull_meV_per_atom": 114, "magnetic_order": "ferromagnetic", "kind_of_order_is_decided_in_this_method": false}, "notes_on_the_results": {"notes": ["The basins leave out 16% of the cell, where the density is under 0.001 electrons per bohr³.", "The remaining notes are on the crystal's structure and ground state.", "The crystal's relaxation began in space group R-3m with 20 atoms in the primitive cell, and didn't keep that symmetry.", "The crystal's strongest bonds, judged by their lengths, formed layers before its relaxation, and now form a three-dimensional network.", "The magnetic order is undecided, since the lowest states are too close to rank with confidence. The spins lie 7.1 Å or more apart and hardly couple, so they would be paramagnetic at all but the lowest temperatures."]}, "run_times": {"this_property": ["Our DFT code, r²SCAN+rVV10 single point with Bader charges (20 atoms, 54 k-points, spin-polarised): 80 s on 16 vCPUs (Intel Xeon)."]}}